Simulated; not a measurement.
{"formula": "Pb2(Se2)(SeH)2", "space_group": "P1", "property": "spin–orbit splittings at the band edges", "method": {"name": "r²SCAN with spin–orbit coupling", "program": "dft", "known_error": "In our tests on 11 semiconductors with no atom heavier than tellurium, r²SCAN's split-off energies were typically 5% under the measured ones (in Carrier and Wei, arXiv:cond-mat/0403409), while its gaps are usually too narrow, and its spin splittings have had only one test against measurement (Sakano et al., arXiv:1205.3005)."}, "notes": ["The bands, and so the gap, were made self-consistent with spin–orbit coupling, with no atom moved.", "Coordinates of k are in the reciprocal axes of the conventional cell.", "The remaining notes are on the crystal's structure and ground state.", "Without spin–orbit coupling, the gap in r²SCAN+rVV10 of a compound of Pb, Bi or Po can be far wider than the real one, as it is in PbTe and Bi₂Te₃.", "With spin–orbit coupling a gap in r²SCAN+rVV10 is usually too narrow, so it needn't be nearer the real one than the gap without."], "caution": "The crystal's structure or ground state is in some doubt; see the notes after the results.", "structure": {"cell": {"a": 4.312, "b": 6.003, "c": 7.959, "alpha": 102.81, "beta": 90.21, "gamma": 97.36}, "sites": [["Pb", "1a", 0, 0, 0], ["Pb", "1a", 0.0949, 0.3487, 0.5817], ["H", "1a", 0.4679, 0.537, 1.0328], ["H", "1a", 0.4979, 0.9366, 0.331], ["Se", "1a", 0.1326, 0.4892, 0.9828], ["Se", "1a", 0.4888, 1.0442, 0.7389], ["Se", "1a", 0.5051, 0.1573, 0.2742], ["Se", "1a", 0.5987, 0.698, 0.5506]], "relaxed_in": "r²SCAN+rVV10", "starting_structure": "a calculated one from the Alexandria database"}, "values": {"r²SCAN_gap_without_the_coupling_eV": 1.06, "r²SCAN_gap_with_the_coupling_eV": 0.74, "valence_top_at": "near k = (0.48, −0.54, 0)", "conduction_bottom_at": "near k = (0.5, −0.35, 0.02)", "valence_spin_splitting_meV": 87, "valence_spin_splitting_coefficient_α_eV_Å": 0.98, "conduction_spin_splitting_meV": 230}, "ground_state": {"method": "r²SCAN+rVV10", "program": "dft", "energy_above_hull_meV_per_atom": 54, "magnetic_order": "none"}, "notes_on_the_results": {"notes": ["Without the coupling, neither edge is a threefold level that lies clear of the other bands, so no split-off energy is given.", "Spins at the valence edge: the band's two branches lie 87 meV apart. The edge lies 0.058 Å⁻¹ from the zone-boundary point k = (0.5, −0.5, 0), where time reversal makes them meet, and 27 meV higher than the band there. Near that point they part by 2αk, with a linear coefficient α of 0.98 eV Å along [2 1 1], 0.57 roughly along [3 0 −2], and 0.14 at right angles to both. The spins mix Rashba's pattern with a radial one. Their component along any one axis makes up at most 74% of their squared length, with each direction of k weighted by its splitting squared. Rashba's pattern makes up 77% of the spins' squared length, with the same weights.", "Spins at the conduction edge: the band's two branches lie 228 meV apart. The edge lies 0.165 Å⁻¹ from the zone-boundary point k = (0.5, −0.5, 0), where time reversal makes them meet, and 225 meV lower than the band there. The mean of the two branches is lower at the edge too, and without the coupling the edge already lies 0.14 Å⁻¹ from that point. So it has been moved by something besides the splitting, and no linear coefficient describes it. Close to that point the band's branches part by 2αk, with α of 1.42 eV Å roughly along [2 −3 0], 0.73 roughly along [3 1 0], and 0.25 at right angles to both, which doesn't count as the edge's.", "The remaining notes are on the crystal's structure and ground state.", "The crystal's relaxation moved far from the starting structure."]}, "run_times": {"this_property": ["r²SCAN single point, 2 runs (8 atoms): 6 s (60 k-points) and 14 s (192 k-points) on 4 vCPUs (AMD EPYC).", "r²SCAN single point with band energies (8 atoms, 60 k-points, bands at 174 k-points): 11 s on 16 vCPUs (Intel Xeon).", "r²SCAN single point with band energies, 3 runs (8 atoms, 60 k-points): from 17 s (bands at 15 k-points) to 23 s (bands at 37 k-points) on 4 vCPUs (Intel Xeon), summing to 59 s.", "r²SCAN+SOC single point with band energies (8 atoms, 60 k-points, with a search for the band edges over many further k-points): 38 s on 16 vCPUs (Intel Xeon).", "Together these used 18 vCPU-minutes."]}}